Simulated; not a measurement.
{"formula": "TaRu7", "space_group": "P-6m2", "property": "pair of antisites", "of": {"defect": "Ru and Ta on each other's sites", "charge": 0}, "method": {"name": "r²SCAN supercell, relaxed in a fixed cell", "program": "dft", "known_error": "It wasn't checked against measurement; in seven tests a larger cell changed it by up to 0.34 eV, and may change it by more where the two atoms aren't neighbours or leave their sites."}, "notes": ["Two nearby atoms of unlike elements, from among Ru and Ta, were exchanged in a supercell of 48 atoms that repeats every 9.5 Å, and all atoms were relaxed in the fixed cell.", "An element's sites are numbered in the order in which the structure lists them.", "The values leave out spin–orbit coupling."], "values": {"energy_to_exchange_two_nearby_atoms_eV": -0.22}, "structure": {"cell": {"a": 5.467, "c": 4.331}, "sites": [["Ta", "1a", 0, 0, 0], ["Ru", "1d", "1/3", "2/3", 0.5], ["Ru", "3j", 0.4965, 0.5035, 0], ["Ru", "3k", 0.8284, 0.1716, 0.5]], "relaxed_in": "r²SCAN", "starting_structure": "an ordered model of a disordered alloy, made by putting other elements into a structure from the Materials Project or the Crystallography Open Database and relaxing it with the learned potential PET-OMat"}, "ground_state": {"method": "r²SCAN", "program": "dft", "energy_above_hull_meV_per_atom": 39, "magnetic_order": "none"}, "notes_on_the_results": {"notes": ["The cheapest pair is Ru1–Ta (3.83 Å), whose exchange takes −0.22 eV. Since that is below zero, the crystal is lower with some atoms exchanged than in this order.", "The mean distance to the atoms that were nearest to each site goes from 2.70 to 2.74 Å with Ta on Ru1's site (12 Ru) and from 2.72 to 2.68 Å with Ru on Ta's site (12 Ru).", "A learned potential (PET-OMat) gave DFT its first guesses, and found no other low minimum by pushing the atoms around this pair, leaving aside any in which it goes back. Also relaxed: Ru2–Ta (2.73 Å), 0.21 eV higher; Ru3–Ta (2.71 Å), 0.26 eV higher. That comparison is only on the relaxation's coarser k-points."]}, "run_times": {"this_property": ["The learned potential PET-OMat, relaxations of a supercell with an antisite pair (48 atoms, 3 defect positions): 21 s on 16 vCPUs (AMD EPYC).", "r²SCAN relaxation in a fixed cell, 4 runs (48 atoms, 3×3×3 k-mesh): from 59 s to 1.8 min (both of those: 4 steps) on 16 vCPUs (AMD EPYC), summing to 5.1 min.", "r²SCAN single point, 7 runs (48 atoms): from 90 s (3×3×3 k-mesh, spin-polarised) to 4.1 min (6×6×6 k-mesh) on 16 vCPUs (AMD EPYC), summing to 15 min.", "r²SCAN single point, 2 runs (8 atoms): 9 s (162 k-points) and 67 s (1,296 k-points) on 4 vCPUs.", "Together these used 5.5 vCPU-hours.", "Its runs, timed or not, include those on the perfect crystal."]}}